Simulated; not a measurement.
{"formula": "H6Si2O", "space_group": "P2_12_12_1", "property": "Bader charges", "method": {"name": "r²SCAN+rVV10, with Bader's analysis of the density", "program": "our DFT code", "known_error": "In our tests on over 100 crystals, our DFT code's and VASP's mean charges of an element differed by 0.01 e in the median, and by about 0.3 e at most, in perchlorates, where our DFT code's match a calculation with all the electrons."}, "notes": ["A Bader charge is not an oxidation state: in a salt it's usually smaller, and in an alloy it also counts how the atoms share the space.", "Our own script averages the atoms' charges, and gives any maximum of the density on a bond between two like atoms of a non-metal or metalloid to those atoms.", "The remaining notes are on the crystal's structure and ground state.", "In a crystal of molecules, the gap in r²SCAN+rVV10 was typically 35 to 45% narrower than by G₀W₀ in our tests."], "structure": {"cell": {"a": 4.499, "b": 7.551, "c": 12.45}, "sites": [["H", "4a", 0.0911, 0.2103, 0.3429], ["H", "4a", 0.0382, 0.1542, 0.5611], ["H", "4a", 0.0594, -0.013, 0.963], ["H", "4a", -0.0019, 0.8466, 0.5082], ["H", "4a", 0.2109, 0.4004, 0.1907], ["H", "4a", 0.2846, 0.7718, 0.2919], ["Si", "4a", 0.0369, 0.2451, 0.2275], ["Si", "4a", 0.2054, 0.9874, 0.5449], ["O", "4a", 0.1463, 0.0692, 0.1601]], "relaxed_in": "r²SCAN+rVV10", "starting_structure": "a measured one from the Crystallography Open Database"}, "values": {"mean_charges_e": {"H": -0.69, "Si": 2.93, "O": -1.7}, "mean_basin_volumes_Å3": {"H": 12.9, "Si": 5.2, "O": 17.9}}, "ground_state": {"method": "r²SCAN+rVV10", "program": "our DFT code", "energy_above_hull_meV_per_atom": 53, "magnetic_order": "none"}, "notes_on_the_results": {"notes": ["The remaining notes are on the crystal's structure and ground state.", "Its volume ends 10% smaller than in the measured structure from which it began. The calculation leaves out thermal and zero-point expansion."]}, "run_times": {"this_property": ["Our DFT code, r²SCAN+rVV10 single point with Bader charges (36 atoms, 135 k-points): 13 s on 16 vCPUs (AMD EPYC)."]}}